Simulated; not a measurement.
{"formula": "LaPtBi", "space_group": "F-43m", "property": "plasma frequency and Fermi velocity", "method": {"name": "r²SCAN+rVV10", "program": "The DFT code and BoltzTraP2 26.3.1", "known_error": "In our tests on 28 metals, its plasma frequencies missed the measured ones by 13% in the median and were mostly too high, most of all in the magnets Fe and FeSn, at 1.7 and 2.6 times the measured."}, "caution": "Some of these results are doubtful; see the notes after them.", "values": {"plasma_frequency_eV": null, "rms_fermi_velocity_1e5_m_per_s": null, "resistivity_times_mean_free_path_1e-16_ohm_m2": null}, "structure": {"cell": {"a": 6.903}, "sites": [["La", "4a", 0, 0, 0], ["Pt", "4c", 0.25, 0.25, 0.25], ["Bi", "4b", 0.5, 0.5, 0.5]], "relaxed_in": "r²SCAN+rVV10", "starting_structure": "a calculated one from the Materials Project"}, "ground_state": {"method": "r²SCAN+rVV10", "program": "dft", "energy_above_hull_meV_per_atom": 0, "magnetic_order": "none"}, "notes_on_the_results": {"notes": ["BoltzTraP2 interpolated the bands from 560 irreducible k-points. The sums over the Fermi surface are at 300 K, without spin–orbit coupling. The plasma frequency is Drude's, unscreened. All electrons are taken to have one mean free path λ, which isn't calculated. Correlations that make electrons heavier are left out. The figures below failed a check, so they are only a guide, and aren't given as values.", "The plasma frequency is 0.19 eV in all directions. The root-mean-square velocity is 3.42 × 10⁵ m/s. On their own k-mesh, these sums have 0.003 states per eV and atom at the Fermi level.", "The resistivity times λ is 5200 × 10⁻¹⁶ Ω m² in all directions. A product of over 999 isn't given as a value, since it is only rough, and the k-mesh's noise can make it far too low.", "With under 0.02 states per eV and atom at the Fermi level the sums are unsure, since the k-meshes may miss or misjudge such small pockets of carriers. The valence and conduction bands overlap by next to nothing, if at all, so the number of carriers depends strongly on the temperature.", "A plasma frequency under 0.2 eV may be mostly the k-mesh's noise.", "The remaining notes are on the crystal's structure and ground state.", "The ground state's bands, in r²SCAN+rVV10, touch or overlap only slightly, and that functional can close a real gap."]}, "run_times": {"this_property": ["r²SCAN+rVV10 single point with band energies, 7 runs (3 atoms, 8×8×8 k-mesh): from 8 s (bands at 45 k-points) to 17 s (bands at 320 k-points) on 4 vCPUs (AMD EPYC), summing to 81 s.", "BoltzTraP2, band interpolation and Boltzmann transport, 4 runs (3 atoms, 3 bands): from 3 s (45 irreducible k-points) to 6 s (560 irreducible k-points) on 4 vCPUs (AMD EPYC), summing to 16 s.", "Together these used 6.5 vCPU-minutes."]}}